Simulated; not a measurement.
{"formula": "Cd4Te3Se", "space_group": "P-43m", "property": "electronic permittivity and Born charges", "method": {"name": "HSE06 perturbation theory, with the ions held, on the structure from r²SCAN+rVV10", "program": "dft", "known_error": "In our tests of HSE06 on 19 crystals without moments, the electronic permittivity was typically 2% from the measured one, and at worst 35% too low."}, "notes": ["The indices and the reflectance, at normal incidence, hold well below the gap and above the vibrations, and the polarisability is by Clausius and Mossotti's relation.", "Tensors have x along a and y in the plane of a and b, and a Born tensor is that of the atom at its site's listed position, with a row for each direction of the field.", "The structure's stability wasn't tested in HSE06.", "The values leave out spin–orbit coupling.", "The remaining notes are on the crystal's structure and ground state.", "Without spin–orbit coupling, a narrow gap in r²SCAN+rVV10 of a compound of Sb, Te, Hg or Tl can be too wide as well as too narrow.", "With spin–orbit coupling a gap in r²SCAN+rVV10 is usually too narrow, so it needn't be nearer the real one than the gap without."], "caution": "Some of these results are doubtful; see the notes after them.", "values": {"electronic_permittivity": 6.86, "refractive_index": 2.62, "principal_refractive_indices": [2.619, 2.619, 2.619], "birefringence": 0.0, "reflectance_below_the_gap": 0.2, "electronic_polarisability_Å3_per_formula_unit": 41.7, "electronic_permittivity_tensor": [[6.86, 0, 0], [0, 6.86, 0], [0, 0, 6.86]], "born_charges_e": [{"site": "Cd", "mean": 2.21, "tensor": [[2.21, 0.03, 0.03], [0.03, 2.21, 0.03], [0.03, 0.03, 2.21]]}, {"site": "Te", "mean": -2.13, "tensor": [[-1.95, 0, 0], [0, -2.22, 0], [0, 0, -2.22]]}, {"site": "Se", "mean": -2.46}]}, "structure": {"cell": {"a": 6.414}, "sites": [["Cd", "4e", 0.2409, 0.2409, 0.2409], ["Te", "3c", 0, 0.5, 0.5], ["Se", "1a", 0, 0, 0]], "relaxed_in": "r²SCAN+rVV10", "starting_structure": "an ordered model of a disordered alloy, made by putting other elements into a structure from the Materials Project or the Crystallography Open Database and relaxing it with the learned potential PET-OMat"}, "ground_state": {"method": "r²SCAN+rVV10", "program": "dft", "energy_above_hull_meV_per_atom": 11, "magnetic_order": "none"}, "notes_on_the_results": {"notes": ["Where the gap without exact exchange is narrow or closed, as it is here, HSE06's electronic permittivity can be far off."]}, "run_times": {"this_property": ["HSE06 single point (8 atoms, 32 k-points): 17 s on 16 vCPUs (AMD EPYC).", "HSE06 DFPT permittivity and Born charges with their ground state, 2 runs (8 atoms, 2×2×2 k-mesh for the exact exchange in that response): 9.5 min (32 k-points, 144-point k-mesh for the field's response in a reduced basis) and 13 min (128 k-points, 360-point k-mesh for the field's response in a reduced basis) on 32 vCPUs (AMD EPYC).", "Together these used 12 vCPU-hours."]}}